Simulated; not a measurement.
{"formula": "ZrIr6Al5", "space_group": "Cmmm", "property": "Mössbauer parameters", "of": {"nucleus": "193Ir"}, "method": {"name": "r²SCAN", "program": "dft", "known_error": "These runs use's own PAW data, which differ from the ground state's."}, "notes": ["Spin–orbit coupling is left out, which can move the gradients at and beside Ir. In our tests it moved some heavy elements' by next to nothing, and Bi's in Bi₂Se₃ by over half."], "values": {"sites": {"Ir1": {"isomer_shift_mm_per_s": -0.01, "quadrupole_splitting_mm_per_s": 1.27, "Vzz_1e21_V_per_m2": 8.23, "asymmetry": 0.03, "Vzz_axis": "along c"}, "Ir2": {"isomer_shift_mm_per_s": -0.23, "quadrupole_splitting_mm_per_s": 2.21, "Vzz_1e21_V_per_m2": 14.3, "asymmetry": 0.06, "Vzz_axis": "at 45° to its shortest bond (to Al)"}}, "mean_isomer_shift_mm_per_s": -0.16}, "structure": {"cell": {"a": 4.182, "b": 12.563, "c": 6.519}, "sites": [["Zr", "2a", 0, 0, 0], ["Ir", "4l", 0, 0.5, 0.266], ["Ir", "8n", 0, 0.1696, 0.259], ["Al", "2d", 0, 0, 0.5], ["Al", "4i", 0, 0.3289, 0], ["Al", "4j", 0, 0.3342, 0.5]], "relaxed_in": "r²SCAN", "starting_structure": "a calculated one from the Alexandria database"}, "ground_state": {"method": "r²SCAN", "program": "dft", "energy_above_hull_meV_per_atom": 51, "magnetic_order": "none"}, "notes_on_the_results": {"notes": ["The parameters are for atoms at rest. Velocities are for the γ ray of 73 keV. The splitting has the sign of eQVzz, for the ground level's tabulated quadrupole moment Q of +751 mb (Stone, IAEA, INDC(NDS)-0833, 2021). A site's number counts its element's sites in the structure's order.", "By Löwdin's projections in the DFT code, Ir1's d orbitals hold 8.14 electrons, and dxy + dx²−y² − (dxz + dyz)/2 − dz² is −0.08, with z along the axis of Vzz; Ir2's d orbitals hold 8.17 electrons, and dxy + dx²−y² − (dxz + dyz)/2 − dz² is −0.07, with z along the axis of Vzz. These counts move charge from anions to cations, so they compare only between sites with like neighbours, and to about 0.03 electron. A positive imbalance makes Vzz more positive, but uneven p orbitals, which aren't counted, often outweigh it.", "The isomer shift is against Ir metal, from the density at the nucleus by a straight line that is fitted to the measured shifts of 7 sites. So few sites make the known error itself unsure, and five of them are complex ions, which we calculated in salts of our own choice."]}, "run_times": {"this_property": ["r²SCAN single point with electric field gradients (12 atoms, 1,050 k-points): 79 s on 4 vCPUs (Intel Xeon).", "r²SCAN single point with electric field gradients on a coarser k-mesh as a check (12 atoms, 480 k-points): 41 s on 4 vCPUs (Intel Xeon).", "r²SCAN single point (12 atoms, 480 k-points): 32 s on 4 vCPUs (AMD EPYC).", "Together these used 10 vCPU-minutes."]}}